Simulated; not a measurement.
{"formula": "NaEu(SeO4)2", "space_group": "P-1", "property": "refractive index and optical absorption", "method": {"name": "r²SCAN by independent particles, moved to HSE06's gap, without excitons, local fields, phonons or spin–orbit coupling", "program": "dft", "known_error": "We have no test on magnets, and in our tests on 54 other crystals with direct gaps over 1.2 eV, it missed the refractive index measured below the gap by 3% on average."}, "notes": ["Spin–orbit coupling, which is left out, splits a partly filled f shell, and may change the gap and this spectrum markedly.", "The onsets share the error of HSE06's gap. We have no test on trivalent europium, whose empty 4f level may set the gap, and in our tests on three chalcogenides of divalent europium, whose gaps start from 4f levels, HSE06 was 1 to 1.5 eV narrower than the measured gap.", "Coordinates of k are in the reciprocal axes of the conventional cell.", "The remaining notes are on the crystal's structure and ground state.", "r²SCAN puts Eu's filled 4f levels too high, which narrows the gap of a compound of divalent Eu or closes it, and its volume can be 5% too small. It also binds trivalent Eu too weakly, by about 0.6 eV for each Eu atom beyond its usual error, in our test against measurement.", "Beside the open 4f shell of trivalent Ce, Eu or Yb, the gap in r²SCAN usually opens at the 4f levels, and was 4 to 8 times too narrow in our tests on five oxides.", "r²SCAN can choose the wrong magnetic order, or give one to a crystal that really has none."], "caution": "Some of these results are doubtful; see the notes after them.", "values": {"refractive_index_at_long_wavelengths": 1.76, "electronic_permittivity": 3.09, "refractive_index_at_589_nm": 1.81, "refractive_index_at_589_nm_by_polarisation": {"at 24° from b": 1.78, "at 53° from c": 1.8, "at 40° from a": 1.86}, "birefringence_at_long_wavelengths": 0.061, "birefringence_at_589_nm": 0.074, "abbe_number": 11, "onset_of_direct_absorption_at_1_per_μm_eV": 2.96, "onset_above_band_gap_eV": 0.03, "onset_of_direct_absorption_at_10_per_μm_eV": 3.01, "direct_absorption_at_589_nm_per_μm": 0, "efficiency_of_an_ideal_solar_cell_0.5_μm_thick_by_direct_absorption_percent": 5.0}, "structure": {"cell": {"a": 6.713, "b": 7.005, "c": 7.23, "alpha": 79.86, "beta": 83.03, "gamma": 89.73}, "sites": [["Na", "2i", 0.0729, 0.1899, 0.2443], ["Eu", "2i", 0.3394, 0.6894, 0.3199], ["Se", "2i", 0.1278, 0.3073, 0.7223], ["Se", "2i", 0.4342, 0.7819, 0.7943], ["O", "2i", 0.0056, 0.854, 0.3554], ["O", "2i", 0.0359, 0.5158, 0.2769], ["O", "2i", 0.2145, 0.2278, 0.92], ["O", "2i", 0.282, 0.7803, 0.632], ["O", "2i", 0.294, 0.7878, -0.0047], ["O", "2i", 0.3283, 0.3805, 0.5661], ["O", "2i", 0.4259, 0.4102, 0.1875], ["O", "2i", 0.4145, 0.0276, 0.2671]], "relaxed_in": "r²SCAN", "starting_structure": "a guess, made by putting other elements into another crystal's structure, and relaxing or resizing it with learned potentials"}, "ground_state": {"method": "r²SCAN", "program": "dft", "energy_above_hull_meV_per_atom": 0, "magnetic_order": "ferromagnetic", "kind_of_order_is_decided_in_this_method": false}, "notes_on_the_results": {"notes": ["Every transition is moved up by 2.43 eV, which makes the least direct gap 2.96 eV, as in HSE06. The band gap in HSE06 is 2.93 eV, and without phonons nothing is absorbed between the two.", "The transition across r²SCAN's least direct gap, at a point near k = (−0.32, 0.38, 0.09), is forbidden or nearly so: its Kane energy 2|p|²/m is under 0.01 eV. No transition at that point up to 3.0 eV higher has a mean Kane energy of 1 eV. But absorption is strong just above that gap, so the transition across the least direct gap doesn't describe the edge.", "Up to 10 eV, the mean ε₂, smoothed by 0.1 eV, has peaks of 1.4 at 3.1 eV and 0.77 at 3.9 eV.", "Sunlight (AM1.5G) offers 2.2 mA/cm² above the band gap of 2.93 eV, of which a film 500 nm thick on a mirror, with no reflection at its front, absorbs 2.1. With only the radiative loss of a perfect absorber with that gap, a film's efficiency would be 5.0%. That is as uncertain as the absorption near the edge.", "The shift exceeds the gap that it corrects, so the strength of the absorption near the edge is uncertain. Where that absorption is strong, the index is uncertain too, even at long wavelengths. In a magnet one shift for all transitions is crude, and those within an ion's own shell, which colour many such crystals, are missing. r²SCAN misplaces the f levels of Eu, so the transitions from or to them are unreliable.", "The remaining notes are on the crystal's structure and ground state.", "Its Eu has a moment of about 6 μB, which marks it as trivalent, or nearly so. The real trivalent ion has no moment in its ground state, since its orbital moment, which is left out here, cancels its spin. r²SCAN also puts its one empty majority-spin 4f level at or just above the Fermi level, which closes any real gap or makes it far too narrow.", "The magnetic order is undecided, since the lowest states are too close to rank with confidence."]}, "run_times": {"this_property": ["HSE06 single point with band energies (24 atoms, 3×3×3 k-mesh, bands at 11 k-points, spin-polarised): 3.3 min on 16 vCPUs (Intel Xeon).", "r²SCAN single point with independent-particle optics (24 atoms, 120 k-points, 60-point k-mesh for the optics, 208 bands, k·p interpolation between the k-points, spin-polarised): 2.9 min on 16 vCPUs (Intel Xeon).", "r²SCAN single point with independent-particle optics (24 atoms, 120 k-points, 1 k-point for the optics, 55 empty bands, spin-polarised): 3.2 min on 16 vCPUs (Intel Xeon).", "Together these used 2.5 vCPU-hours."]}}